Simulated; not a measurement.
{"material": "amorphous SiO₂/largely crystalline HfO₂ with an oxide layer of 50% Dy and 50% Pa", "family": "dipole layers between amorphous silica and largely crystalline hafnia", "design": {"dopant": "Dy", "codopant": "Pa", "share": 50}, "added_cations_1e14_per_cm2": {"Dy": 3.63, "Pa": 3.63}, "method": "Learned potentials made this structure. NEP89 quenched the two films, and PET-MAD relaxed them, and then, with every mass set to 25 u, melted the middle of the stack at 5000 K, held it at 3200 K for 4.5 ps, cooled it to 1400 K in 9 ps and then to 100 K, and relaxed it. r²SCAN in our DFT code at 500 eV (PAW, Γ point, dipole correction) then relaxed it for up to 12 steps, towards 0.12 eV/Å. Atoms tagged 0 stayed where the potentials put them, and those tagged 2 moved as one body. The undoped stacks' and crystalline oxides' values were calculated beforehand in our DFT code, with the same PAW files. A threshold shift is the vacuum step of a blank, which is the same stack with a layer of HfO₂, less this stack's. The learned potential is poor for open 4f shells, so it melted Y in place of Dy, and only the DFT relaxation tells the two apart. There Dy is trivalent, with its 4f electrons held in the core, so their levels are left out of the gap.", "check_against_measurements": "This method missed its check: for six elements, differences between mean shifts were 0.32 V off, where 0.25 was allowed and predicting no change gives 0.44. That supports a large change's direction, and not its size. The other quantities are unchecked. Measured with Dy alone, in other stacks: about −0.25 V from a 1 nm cap, of which an unknown share reached the interface (Van Elshocht et al., Journal of Vacuum Science and Technology B 27, 209, 2009). No measured shift was compared for Pa.", "limits": "There is no silicon channel, gate metal or fixed charge, and the layer was put at the interface by hand. The potentials have no explicit long-range electrostatics. PET-MAD's energies favour large dipoles more than r²SCAN's do, so it probably exaggerates differences between layers. The slab's free faces can set its gap. The melt's height is fixed by an assumed volume for each oxide, which the added thickness mostly repeats.", "note": "This is one small glass. Its step scatters from glass to glass by 0.6 to 1.2 V, depending on the layer, so only the mean of many is a prediction. A state's shares are as our DFT code divides it among the atoms, and another division would give other shares.", "caution": "Some of these results are doubtful; see the notes after them.", "zero_of_the_shifts": "The blank only adds HfO₂ to HfO₂, which should shift nothing, yet its vacuum step lies 0.26 ± 0.05 V from that of the stack with no layer, for an unknown cause. So the zero of these shifts is unsure by about that much, and those from the blank were mostly more negative than the measured ones. This layer's mean shift is negative from the blank and positive from the stack with no layer, so the calculation doesn't show which way it moves a threshold.", "threshold_shift_of_all_cells_V": {"mean": -0.192, "standard_error": 0.068, "cells": 128, "mean_from_the_stack_with_no_layer": 0.073}, "r2SCAN": {"vacuum_step_hafnia_less_silica_eV": -1.525, "slab_gap_eV": 2.965, "highest_filled_state_shares": {"O": 0.94, "Si": 0.01, "Hf": 0.02, "Dy": 0.02, "Pa": 0.01}, "lowest_empty_state_shares": {"O": 0.12, "Si": 0.0, "Hf": 0.03, "Dy": 0.0, "Pa": 0.85}, "threshold_shift_V": 0.16, "largest_force_left_eV_per_angstrom": 0.584, "dopants": {"Dy": {"effective_coordination_number": 4.95, "oxygen_bond_angstrom": 2.244, "share_of_its_oxygens_on_Si": 0.48, "share_of_its_oxygens_on_Hf": 0.52}, "Pa": {"effective_coordination_number": 5.15, "oxygen_bond_angstrom": 2.174, "share_of_its_oxygens_on_Si": 0.3, "share_of_its_oxygens_on_Hf": 0.7}}, "Si_O_Si_bridges": 41, "oxygens_on_one_Si": 14, "O_O_bonds": 0}, "structure_from_the_learned_potentials": {"cell_angstrom": [10.5, 10.5, 30.0], "elements": "O O O O O Si Si O Si Si Si Si O O O O O O Si O O O Si O Si Si O Si Si O O O O O O Si O O O O Si O O O O Si Si Si O O O Si Si Si O O O O O O O Si O O O Si O O Si Si O O Hf O O O Hf Hf O O O O Hf O O Hf O O Hf O Hf O O O Hf O O O O O Hf Hf O O O O O O O Hf O O O O O O O Hf Hf Hf Hf O O O O O Hf O O Hf Hf O O Hf Hf O O Hf Hf O Hf Hf O O O Dy O O O O Pa Pa Dy Dy O O O O O O O Pa O Pa O O Dy O", "tags": "000111011101001011000011101100111010001100010100101011000010011110001111122112112121112111222211122221122222211211121122211122222212112112111221111111111111111111111111", "positions_angstrom": [[0.65, 7.372, 8.873], [7.923, 1.244, 9.102], [8.606, 9.774, 6.088], [0.435, 8.096, 15.284], [3.036, 0.566, 11.199], [0.77, 4.736, 12.18], [7.054, 9.508, 6.531], [9.246, 8.138, 10.681], [8.235, 2.791, 9.437], [6.741, 6.5, 10.222], [3.577, 5.791, 7.464], [2.062, 8.006, 15.125], [9.646, 9.429, 8.396], [1.666, 3.479, 5.536], [4.07, 5.472, 14.528], [0.365, 2.667, 7.635], [7.43, 2.498, 16.357], [7.929, 5.924, 11.214], [6.63, 6.561, 7.266], [2.725, 1.775, 7.158], [2.504, 6.864, 6.864], [7.392, 6.573, 8.711], [10.008, 9.444, 15.666], [0.582, 1.161, 11.629], [9.136, 6.865, 11.725], [6.426, 0.661, 8.839], [5.472, 0.437, 10.101], [9.856, 2.269, 11.732], [10.016, 9.482, 6.828], [9.395, 3.806, 5.764], [9.639, 2.865, 10.229], [1.62, 4.294, 10.884], [4.641, 9.437, 12.18], [0.58, 0.2, 6.645], [8.941, 7.502, 13.164], [1.262, 1.297, 7.648], [8.175, 3.65, 8.077], [7.003, 2.709, 5.837], [7.088, 3.207, 10.474], [5.589, 5.411, 10.329], [0.353, 3.848, 6.488], [1.536, 0.612, 9.076], [5.041, 6.431, 7.555], [5.197, 1.64, 12.368], [3.737, 4.37, 6.718], [6.003, 8.544, 12.309], [5.783, 1.675, 6.147], [3.136, 2.977, 6.153], [6.992, 9.252, 17.663], [4.432, 2.27, 5.42], [2.618, 9.493, 15.548], [7.929, 3.869, 6.49], [3.082, 4.806, 10.404], [1.572, 0.326, 10.65], [6.676, 9.743, 8.104], [6.801, 7.912, 6.362], [5.627, 1.62, 7.781], [6.175, 0.134, 5.705], [6.268, 7.922, 10.8], [0.434, 5.36, 7.105], [0.163, 8.031, 6.411], [10.378, 8.587, 9.605], [0.913, 9.326, 10.646], [10.492, 6.037, 11.666], [2.435, 6.808, 16.179], [0.928, 6.899, 7.318], [2.892, 5.455, 8.895], [7.207, 5.324, 6.38], [4.631, 0.402, 11.489], [3.071, 6.002, 13.365], [3.98, 3.464, 10.448], [8.42, 7.141, 18.946], [7.034, 0.707, 17.338], [1.481, 0.211, 22.568], [10.226, 8.317, 24.578], [10.253, 4.282, 20.481], [8.602, 5.704, 20.358], [3.229, 1.628, 23.051], [10.355, 3.507, 12.665], [4.758, 7.915, 16.695], [6.73, 0.258, 24.522], [10.099, 1.491, 20.952], [10.227, 6.876, 23.054], [1.992, 9.525, 18.888], [9.954, 3.571, 17.438], [9.845, 2.761, 19.254], [4.977, 7.991, 22.764], [3.356, 1.062, 20.704], [1.408, 0.369, 20.241], [6.31, 3.67, 13.785], [4.978, 9.464, 24.152], [8.489, 5.463, 22.568], [3.228, 0.259, 24.524], [8.475, 7.989, 22.766], [5.36, 2.405, 15.054], [5.098, 6.282, 18.674], [4.701, 9.035, 19.315], [6.724, 8.317, 24.58], [4.978, 2.742, 22.76], [6.729, 5.507, 24.523], [4.978, 4.214, 24.151], [1.436, 5.518, 20.422], [4.946, 3.579, 16.653], [10.231, 5.508, 24.528], [3.228, 5.509, 24.526], [3.229, 8.319, 24.578], [8.489, 0.211, 22.568], [1.48, 5.461, 22.568], [10.23, 0.257, 24.526], [7.921, 4.345, 16.966], [0.83, 6.09, 18.525], [8.478, 2.74, 22.766], [10.201, 9.578, 20.308], [1.234, 1.991, 19.044], [7.115, 9.647, 12.621], [1.477, 7.989, 22.767], [5.252, 3.631, 19.548], [4.446, 5.732, 16.517], [3.226, 6.879, 23.053], [6.726, 6.878, 23.054], [1.478, 9.464, 24.153], [8.083, 4.279, 19.003], [6.78, 1.319, 20.998], [2.911, 4.166, 20.189], [4.983, 0.215, 22.567], [10.23, 3.067, 24.575], [8.478, 9.463, 24.153], [6.726, 3.068, 24.577], [1.481, 2.74, 22.764], [1.48, 4.213, 24.153], [8.477, 0.083, 20.525], [3.23, 3.067, 24.577], [10.287, 6.801, 20.924], [4.734, 5.371, 20.41], [6.727, 1.63, 23.052], [9.19, 5.565, 15.936], [6.656, 6.411, 20.836], [8.481, 4.213, 24.152], [6.466, 7.851, 18.98], [0.053, 0.129, 14.684], [5.234, 0.128, 20.477], [10.229, 1.626, 23.051], [4.979, 5.464, 22.566], [3.152, 6.619, 20.923], [3.532, 5.715, 11.804], [1.856, 1.351, 15.219], [8.466, 1.226, 18.825], [2.863, 4.606, 17.47], [1.654, 5.17, 13.48], [10.067, 9.667, 17.238], [3.682, 2.822, 18.506], [5.61, 3.736, 11.825], [0.065, 8.205, 18.72], [9.084, 9.944, 12.908], [1.201, 3.4, 15.501], [3.043, 1.186, 17.171], [5.423, 0.995, 18.589], [8.656, 1.487, 12.389], [6.539, 5.742, 16.353], [5.56, 0.53, 15.955], [8.493, 9.201, 15.142], [0.829, 5.022, 16.506], [5.983, 7.39, 13.442], [3.974, 9.676, 17.301], [6.932, 9.262, 20.451], [3.586, 2.155, 14.425], [7.57, 7.202, 14.856], [2.633, 7.553, 13.677]]}, "structure_after_r2SCAN": {"cell_angstrom": [10.5, 10.5, 30.0], "elements": "O O O O O Si Si O Si Si Si Si O O O O O O Si O O O Si O Si Si O Si Si O O O O O O Si O O O O Si O O O O Si Si Si O O O Si Si Si O O O O O O O Si O O O Si O O Si Si O O Hf O O O Hf Hf O O O O Hf O O Hf O O Hf O Hf O O O Hf O O O O O Hf Hf O O O O O O O Hf O O O O O O O Hf Hf Hf Hf O O O O O Hf O O Hf Hf O O Hf Hf O O Hf Hf O Hf Hf O O O Dy O O O O Pa Pa Dy Dy O O O O O O O Pa O Pa O O Dy O", "tags": "000111011101001011000011101100111010001100010100101011000010011110001111122112112121112111222211122221122222211211121122211122222212112112111221111111111111111111111111", "positions_angstrom": [[0.65, 7.372, 8.873], [7.923, 1.244, 9.102], [8.606, 9.774, 6.088], [0.34, 7.992, 15.378], [3.049, 0.577, 11.257], [0.645, 4.69, 12.018], [7.054, 9.508, 6.531], [9.221, 8.122, 10.64], [8.217, 2.797, 9.435], [6.64, 6.53, 10.16], [3.577, 5.791, 7.464], [1.949, 7.826, 14.921], [9.646, 9.429, 8.396], [1.666, 3.479, 5.536], [4.143, 5.363, 13.981], [0.365, 2.667, 7.635], [7.599, 1.974, 15.705], [7.767, 6.038, 11.262], [6.63, 6.561, 7.266], [2.725, 1.775, 7.158], [2.504, 6.864, 6.864], [7.392, 6.573, 8.711], [9.982, 9.427, 15.384], [0.654, 1.269, 11.639], [9.082, 6.861, 11.7], [6.426, 0.661, 8.839], [5.426, 0.454, 10.069], [9.821, 2.257, 11.697], [10.016, 9.482, 6.828], [9.395, 3.806, 5.764], [9.643, 2.812, 10.178], [1.501, 4.191, 10.755], [4.711, 9.546, 12.272], [0.58, 0.2, 6.645], [9.038, 7.486, 13.151], [1.262, 1.297, 7.648], [8.175, 3.65, 8.077], [7.003, 2.709, 5.837], [7.115, 3.257, 10.506], [5.557, 5.366, 10.201], [0.353, 3.848, 6.488], [1.536, 0.612, 9.076], [5.041, 6.431, 7.555], [5.394, 1.66, 12.344], [3.737, 4.37, 6.718], [6.017, 8.571, 12.16], [5.783, 1.675, 6.147], [3.136, 2.977, 6.153], [6.896, 8.656, 16.852], [4.432, 2.27, 5.42], [2.587, 9.276, 15.256], [7.929, 3.869, 6.49], [2.97, 4.742, 10.34], [1.586, 0.378, 10.656], [6.676, 9.743, 8.104], [6.801, 7.912, 6.362], [5.627, 1.62, 7.781], [6.175, 0.134, 5.705], [5.954, 7.883, 10.661], [0.434, 5.36, 7.105], [0.163, 8.031, 6.411], [10.371, 8.586, 9.591], [0.805, 9.413, 10.69], [10.386, 5.987, 11.487], [2.331, 6.466, 15.717], [0.928, 6.899, 7.318], [2.892, 5.455, 8.895], [7.207, 5.324, 6.38], [4.674, 0.46, 11.495], [2.95, 5.993, 13.097], [3.922, 3.458, 10.589], [8.478, 6.852, 18.346], [7.513, 0.131, 16.538], [1.489, -0.095, 21.938], [10.234, 8.01, 23.948], [10.236, 3.955, 19.849], [8.633, 5.387, 19.714], [3.237, 1.322, 22.421], [10.16, 3.567, 12.582], [4.639, 7.553, 16.036], [6.738, -0.048, 23.892], [10.1, 1.194, 20.326], [10.235, 6.57, 22.424], [1.965, 9.216, 18.241], [9.867, 3.256, 16.799], [9.826, 2.43, 18.61], [4.985, 7.685, 22.134], [3.409, 0.754, 19.985], [1.438, 0.079, 19.553], [6.542, 3.681, 13.621], [4.986, 9.158, 23.523], [8.497, 5.156, 21.938], [3.236, -0.048, 23.894], [8.483, 7.682, 22.136], [5.685, 2.024, 14.552], [5.001, 5.925, 18.107], [4.752, 8.645, 18.69], [6.732, 8.011, 23.95], [4.986, 2.436, 22.131], [6.737, 5.201, 23.893], [4.986, 3.908, 23.521], [1.446, 5.156, 19.798], [5.401, 3.335, 16.252], [10.239, 5.201, 23.898], [3.236, 5.203, 23.896], [3.237, 8.012, 23.948], [8.497, -0.095, 21.938], [1.488, 5.155, 21.939], [10.238, -0.05, 23.896], [7.82, 3.974, 16.318], [0.865, 5.716, 17.921], [8.486, 2.433, 22.136], [10.242, 9.258, 19.712], [1.164, 1.652, 18.348], [7.256, 9.556, 12.113], [1.485, 7.683, 22.137], [5.356, 3.267, 19.113], [4.484, 5.443, 16.03], [3.234, 6.572, 22.423], [6.734, 6.572, 22.424], [1.486, 9.158, 23.523], [8.042, 4.024, 18.342], [6.8, 0.978, 20.394], [2.95, 3.859, 19.452], [4.991, -0.091, 21.938], [10.238, 2.761, 23.945], [8.486, 9.156, 23.523], [6.734, 2.762, 23.947], [1.489, 2.433, 22.134], [1.488, 3.907, 23.523], [8.525, -0.228, 19.922], [3.238, 2.761, 23.947], [10.329, 6.488, 20.276], [4.716, 5.028, 19.842], [6.735, 1.323, 22.422], [9.153, 5.305, 15.447], [6.662, 6.095, 20.196], [8.489, 3.907, 23.522], [6.488, 7.421, 18.383], [0.208, -0.116, 14.332], [5.297, -0.213, 19.818], [10.237, 1.32, 22.421], [4.987, 5.158, 21.937], [3.135, 6.288, 20.319], [3.332, 5.837, 11.526], [2.081, 1.1, 14.739], [8.394, 0.958, 18.258], [2.976, 4.145, 16.729], [1.574, 5.088, 13.308], [9.663, 9.662, 16.941], [3.94, 2.503, 17.882], [5.628, 3.91, 11.793], [0.135, 7.882, 18.128], [9.212, 9.849, 12.544], [1.132, 2.974, 14.971], [3.214, 0.93, 16.666], [5.57, 0.542, 17.921], [8.677, 1.397, 12.333], [6.578, 5.629, 16.026], [5.746, 0.107, 15.355], [8.443, 9.436, 14.793], [0.779, 4.644, 15.91], [6.088, 7.476, 13.331], [4.297, 9.43, 16.683], [7.011, 8.943, 19.713], [3.799, 2.173, 14.243], [7.532, 7.246, 14.846], [2.39, 7.502, 13.388]]}, "notes_on_the_results": {"known_limit": "Where our DFT code holds a lanthanide's 4f shell in the core, it uses pslibrary's PAW files with an added f projector. That projector was set by agreement with VASP, so a repeat in VASP isn't wholly independent. "}, "run_times": ["melt and quench of 2 cells with the learned potential PET-MAD, 64 runs (168 atoms): 2,068 to 5,717 s each on 4 vCPUs (AMD EPYC, Intel Xeon).", "r²SCAN relaxation in our DFT code, 128 runs (168 atoms): 324 to 1,745 s each on 16 vCPUs (AMD EPYC, Intel Xeon).", "HSE06 single point in our DFT code, 4 runs (168 atoms): 558 to 1,203 s each on 16 vCPUs (AMD EPYC, Intel Xeon)."]}